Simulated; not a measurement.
{"formula": "Cs2PdI6", "space_group": "Fm-3m", "property": "Seebeck coefficient against doping and temperature", "of": {"carriers": "electrons"}, "method": {"name": "Boltzmann equation at a constant relaxation time, on HSE06's bands with spin–orbit coupling", "program": "The DFT code and BoltzTraP2 26.3.1", "known_error": "In our tests on five undoped semimetals at 300 K, it had the wrong sign in two, and missed the measured coefficients by 8 to 79 μV/K, while it gave another, Fe₂VAl, a false gap of about 1 eV. In later tests with the DFT code on ScAs and WSi₂, whose bands overlap by over 1 eV, it had the right signs, and missed their small coefficients by up to 7 μV/K. In our tests on 16 doped crystals with gaps under 1 eV in r²SCAN, it missed 66 measured coefficients by 20 μV/K in the median, and nine in ten by under 70. Our tests had bands that were fitted to HSE06's levels at fewer k-points."}, "notes": ["The undoped values hang on the gap, and the coefficient above all on the assumption that electrons and holes have the same relaxation time. At 300 K they hold only for a perfect crystal, since a real one's defects can outnumber so few carriers.", "Each mass is that of one parabolic band with as many electrons and the same conductivity or Seebeck coefficient. Those are of the electrons alone, and count the undoped crystal's own among them.", "While one sign of carrier conducts, the coefficient depends on how the relaxation time changes with energy, and not on its length. The second set of values has scattering in proportion to the density of states, which in doped crystals missed measurements by more, nearly always falling short, and sometimes had the wrong sign.", "The highest power factor is sought among the dopings of 10¹⁷ to 10²¹ per cm³ that give the coefficient the carriers' own sign, and leave the Fermi level within 0.5 eV of the gap.", "Doping only moves the Fermi level in the static crystal's bands, which is crude at 10²¹ per cm³. Phonon drag and polarons are left out, and whether the crystal can be so doped or so heated isn't calculated."], "caution": "Some of these results are doubtful; see the notes after them.", "structure": {"cell": {"a": 11.288}, "sites": [["Cs", "8c", 0.25, 0.25, 0.25], ["Pd", "4a", 0, 0, 0], ["I", "24e", 0.2398, 0, 0]], "relaxed_in": "r²SCAN+rVV10", "starting_structure": "a measured one from the Crystallography Open Database"}, "values": {"net_doping_per_cm3": [1e+18, 1e+19, 1e+20, 1e+21], "seebeck_coefficient_microvolt_per_K": {"300 K": [-446, -252, -93, -21], "600 K": [-286, -326, -161, -41], "900 K": [-168, -212, -201, -58]}, "seebeck_coefficient_with_scattering_by_density_of_states_microvolt_per_K": {"300 K": [-396, -204, -56, 9], "600 K": [-368, -281, -108, 1], "900 K": [-263, -252, -146, -10]}, "conductivity_over_relaxation_time_1e18_per_ohm_m_s": {"300 K": [0.08, 0.79, 7.3, 46], "600 K": [0.24, 0.76, 6.8, 43], "900 K": [1.4, 1.6, 6.2, 40]}, "undoped_seebeck_coefficient_microvolt_per_K": {"300 K": -450, "600 K": -233, "900 K": -161}, "undoped_seebeck_coefficient_with_scattering_by_density_of_states_microvolt_per_K": {"300 K": -683, "600 K": -373, "900 K": -264}, "undoped_conductivity_over_relaxation_time_1e18_per_ohm_m_s": {"300 K": 0.0015, "600 K": 0.21, "900 K": 1.4}, "undoped_carriers_of_each_sign_per_cm3": {"300 K": 1.5e+16, "600 K": 2.2e+18, "900 K": 1.6e+19}, "fermi_level_above_the_conduction_band_bottom_eV": {"300 K": [-0.07, 0.0, 0.1, 0.39], "600 K": [-0.14, -0.07, 0.08, 0.38], "900 K": [-0.12, -0.1, 0.04, 0.36]}, "conductivity_mass_in_electron_masses": {"300 K": [0.35, 0.36, 0.39, 0.62], "600 K": [0.39, 0.39, 0.42, 0.66], "900 K": [0.44, 0.44, 0.46, 0.71]}, "seebeck_mass_in_electron_masses": {"300 K": [0.69, 0.69, 0.71, 0.71], "600 K": [0.71, 0.71, 0.73, 0.69], "900 K": [0.73, 0.73, 0.74, 0.65]}, "highest_power_factor_over_relaxation_time_1e10_W_per_m_K2_s": {"300 K": 6.8, "600 K": 18, "900 K": 28}, "doping_at_that_power_factor_per_cm3": {"300 K": 5e+19, "600 K": 1e+20, "900 K": 2e+20}, "seebeck_coefficient_at_that_power_factor_microvolt_per_K": {"300 K": -136, "600 K": -143, "900 K": -153}, "gap_of_these_bands_eV": 0.4}, "ground_state": {"method": "r²SCAN+rVV10", "program": "dft", "energy_above_hull_meV_per_atom": 0, "magnetic_order": "none"}, "notes_on_the_results": {"notes": ["HSE06's levels were calculated at every k-point. A rough fit to them, from r²SCAN's bands, served only to choose the first of those k-points.", "The bands have a gap of 0.40 eV, against a gap of 0.04 eV in r²SCAN with spin–orbit coupling.", "Within 0.3 eV of their bottom, the conduction bands have minima at X (3 valleys). Valleys with a barrier of under 15 meV between them count as one. Where two bands cross, the interpolation can make the crossing look like a valley.", "The sums count the calculated bands' states within 1.2 eV of the band edges, with BoltzTraP2's limit on the Fermi function's argument (fd._FD_XMAX) set to 60. For the second set, our script finds the mean squared velocity at each energy in bins of 0.005 meV, on up to eight randomly shifted k-meshes.", "BoltzTraP2 interpolated the bands from 65 k-points that symmetry leaves distinct, and misses further points near the edges by about 1 meV. As a check, the sums were repeated with those further points in the interpolation, with other random shifts. That changes the given tables of Seebeck coefficients and conductivities by 1% or less, with a coefficient's size taken as at least 86 μV/K and at most 500.", "If the real crystal has a gap, even HSE06 may leave it too narrow or closed, since the structure was relaxed without one, which can move the bonds that set it.", "The undoped crystal's own electrons and holes change the coefficient by 10 μV/K or more up to 10¹⁹ per cm³ at 600 K and up to 10¹⁹ at 900 K, and the second set's often at heavier doping and lower temperature too. Those values hang on the gap, and on giving electrons and holes the same relaxation time.", "The remaining notes are on the crystal's structure and ground state.", "Learned potentials relaxed some other structures of this formula and put them higher, and DFT didn't calculate them, so one may still be lower.", "The ground state's bands, in r²SCAN+rVV10, touch or overlap only slightly, and that functional can close a real gap.", "Spin–orbit coupling takes the ground state's density of states at the Fermi level from 0.10 to 0.07 per eV per atom."]}, "run_times": {"this_property": ["r²SCAN single point, 2 runs (9 atoms): 6 s (3×3×3 k-mesh) and 7 s (5×5×5 k-mesh) on 4 vCPUs (Intel Xeon).", "r²SCAN single point with band energies, 3 runs (9 atoms, 4×4×4 k-mesh): from 16 s (bands at 11 k-points) to 20 s (bands at 33 k-points) on 4 vCPUs (Intel Xeon), summing to 53 s.", "r²SCAN single point with band energies (9 atoms, 4×4×4 k-mesh, bands at 97 k-points): 11 s on 16 vCPUs (AMD EPYC).", "r²SCAN+SOC single point with band energies, 3 runs (9 atoms, 4×4×4 k-mesh): from 10 s (bands at 10 k-points) to 27 s (bands at 61 k-points) on 16 vCPUs (AMD EPYC), summing to 56 s.", "r²SCAN+SOC single point with band energies (9 atoms, 4×4×4 k-mesh, bands at 3 k-points): 33 s on 4 vCPUs (Intel Xeon).", "Gaussian-process model of a hybrid's correction to the bands, 5 runs: 1 to 2 s each on 4 vCPUs (AMD EPYC), summing to 9 s.", "HSE06+SOC single point with band energies, 5 runs (9 atoms, 16 k-points, light settings): from 53 s (bands at 9 k-points) to 1.9 min (bands at 12 k-points) on 32 vCPUs, summing to 6.6 min.", "HSE06+SOC single point with band energies, 4 runs (9 atoms, 16 k-points, light settings): from 58 s (bands at 5 k-points) to 11 min (bands at 49 k-points) on 32 vCPUs (Intel Xeon), summing to 22 min.", "BoltzTraP2, band interpolation and Boltzmann transport, 2 runs (9 atoms, 8 bands): 9 s (101 irreducible k-points) and 10 s (65 irreducible k-points) on 4 vCPUs (AMD EPYC).", "BoltzTraP2, band interpolation and search for valleys (9 atoms, 8 bands, 65 irreducible k-points): 4 s on 4 vCPUs (AMD EPYC).", "Together these used 16 vCPU-hours."]}}